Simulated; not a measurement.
{"formula": "BaB12H12", "space_group": "P31c", "property": "surface energy and band edges", "of": {"face": "(0 0 0 1)", "terminations": ["3 H, with 3 B at 0.94 Å beneath it as cut", "3 H, with Ba at 0.84 Å beneath it as cut"]}, "method": {"name": "r²SCAN on a slab", "program": "dft"}, "notes": ["The cut breaks 6.5 Ba–H (2.78 Å) bonds per nm², for the two new faces together.", "The slab's two sides differ, so its energy and stress are their means, and any pair of numbers is in the order of the terminations.", "The slab is bare and stoichiometric. A learned potential (PET-OMat) chose its cut.", "The remaining notes are on the crystal's structure and ground state.", "The gap in r²SCAN is typically 20 to 30% too narrow, by our tests."], "caution": "Some of these results are doubtful; see the notes after them.", "values": {"mean_surface_energy_J_per_m2": null, "ionisation_energy_eV": null, "electron_affinity_eV": null}, "structure": {"cell": {"a": 7.292, "c": 11.776}, "sites": [["Ba", "2b", "1/3", "2/3", -0.0003], ["B", "6c", 0.0848, 0.4711, 0.3477], ["B", "6c", 0.1365, 0.7194, 0.4023], ["B", "6c", 0.1797, 0.5448, 0.4887], ["B", "6c", 0.2121, 0.6998, 0.2613], ["H", "6c", 0.0016, 0.7596, 0.9223], ["H", "6c", 0.0739, 0.4586, 0.5706], ["H", "6c", 0.0902, 0.4223, 0.8249], ["H", "6c", 0.1243, 0.7243, 0.1816]], "relaxed_in": "r²SCAN", "starting_structure": "a calculated one from the Materials Project", "slab": {"atoms": 100, "thickness_A": 23.6, "surface_cell": {"a": 7.29, "b": 7.29, "gamma": 120.0}}}, "ground_state": {"method": "r²SCAN", "program": "dft", "energy_above_hull_meV_per_atom": 0, "magnetic_order": "none"}, "notes_on_the_results": {"notes": ["As cut, the slab has an electric field inside, from a polar cut or from charge that passes between its sides, and it wasn't relaxed. Another termination of this face needn't have one. Such a field tilts a slab's levels, and makes its energy depend on its thickness. So its figures are unreliable, and none is given as a value."], "on_the_method": {"known_error": "None applies, since it gives no value."}}, "run_times": {"this_property": ["The learned potential PET-OMat, first guess at the structure, which DFT may not use (50 atoms): 12 s on 4 vCPUs (AMD EPYC).", "The learned potential PET-OMat, screening and relaxations of candidate slabs, 7 runs: from 10 s (at most 128 atoms) to 7.2 min (at most 200 atoms, 9 faces) on 16 vCPUs (AMD EPYC), summing to 25 min.", "r²SCAN relaxation in a fixed cell, 4 runs (cell with vacuum): from 32 s (100 atoms, 6 k-points, 5 steps) to 2.0 min (250 atoms, 4 k-points, 5 steps) on 16 vCPUs (AMD EPYC), summing to 4.4 min.", "r²SCAN single point, 13 runs: from 18 s (100 atoms, 4 k-points, cell with vacuum) to 11 min (250 atoms, 32 k-points, cell with vacuum) on 16 vCPUs (AMD EPYC), summing to 21 min.", "r²SCAN single point, 4 runs (50 atoms): from 19 s (3×3×3 k-mesh) to 39 s (36 k-points) on 4 vCPUs (AMD EPYC), summing to 2.2 min.", "r²SCAN single point with band energies, 2 runs (cell with vacuum): 88 s (150 atoms, 6 k-points, bands at 17 k-points) and 3.3 min (250 atoms, 4 k-points, bands at 12 k-points) on 16 vCPUs (AMD EPYC).", "r²SCAN single point with band energies, 2 runs (50 atoms, bands at 1 k-point): 16 s (12 k-points) and 19 s (18 k-points) on 4 vCPUs (AMD EPYC).", "HSE06 single point with band energies (50 atoms, 12 k-points, bands at 3 k-points): 38 s on 16 vCPUs (AMD EPYC).", "HSE06 single point, 2 runs (cell with vacuum): 83 s (100 atoms, 4 k-points) and 2.3 min (150 atoms, 2 k-points) on 16 vCPUs (AMD EPYC).", "Together these used 16 vCPU-hours.", "These runs were for 4 cuts of its faces together."]}}